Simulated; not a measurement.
{"formula": "Ag2MgSnSe4", "space_group": "I-4", "property": "point defect", "of": {"defect": "Se vacancy"}, "method": {"name": "HSE06 supercell at one k-point, with the atoms held where r²SCAN+rVV10 left them after a search in PBEsol, and corrected for its size", "program": "VASP 6.6.1, with our DFT code for the band gap and the permittivities, and pydefect 0.10.1 for the correction", "known_error": "Seven anion vacancies' levels were 0.5 eV from measured ones on average."}, "notes": ["Only the nearest neighbours are listed, so longer bonds may be left out.", "The remaining notes are on the crystal's structure and ground state.", "r²SCAN+rVV10 puts Cu's and Ag's filled d levels too high, so such a compound's gap is typically 0.6 to 1.1 eV too narrow, and can close."], "caution": "Some of these results are doubtful; see the notes after them.", "structure": {"cell": {"a": 6.075, "c": 11.688}, "sites": [["Ag", "2a", 0, 0, 0], ["Ag", "2c", 0, 0.5, 0.25], ["Mg", "2b", 0, 0, 0.5], ["Sn", "2d", 0, 0.5, 0.75], ["Se", "8g", 0.2378, 0.2527, 0.6245]], "relaxed_in": "r²SCAN+rVV10", "starting_structure": "a calculated one from the Alexandria database"}, "values": {"host_band_gap_eV": 1.3, "stable_charges": [2, 0], "further_charges_may_be_stable": true, "transition_levels": [{"charges": "+2/0", "above_valence_band_eV": 0.29, "below_conduction_band_eV": 1.02}]}, "ground_state": {"method": "r²SCAN+rVV10", "program": "our DFT code", "energy_above_hull_meV_per_atom": 19, "magnetic_order": "none"}, "notes_on_the_results": {"notes": ["Charges from +2 to 0 were calculated, in a supercell of 48 atoms whose images lie 11.2 Å apart. There, at one mean-value k-point, away from Γ, VASP relaxed seven defect structures with PBEsol, and then, with r²SCAN+rVV10, the best at each charge that the defect held. A relaxation stops, often at its first step in the second functional, once it is predicted to gain under 4 meV more in the first or 8 meV in the second, and that gain is counted. One that runs out of steps may have up to 50 meV left. The size correction (after Kumagai and Oba) uses a static permittivity taken as 9.8. In our DFT code's perturbation theory with r²SCAN a polar vibration is too near zero in frequency to fix the permittivity, and that vibration is taken as real and very soft.", "VASP then ran HSE06 on three of the defect's structures and on the perfect cell, with the atoms held. Those are the states that were stable in r²SCAN or might become so, and the hybrid hasn't tested any other charge. The valence-band top is the perfect cell's highest level, moved by r²SCAN's step from its k-point to the true top, and the gap of 1.3 eV is HSE06's by our DFT code. These values leave out spin–orbit coupling, which narrows the ground state's gap by 0.03 eV.", "As the Fermi level rises through the gap, the defect's charge goes from +2 to 0. (+2/0) lies 0.29 eV above the valence-band top and 1.02 eV below the conduction-band bottom. It takes more than one electron at once, but there the charge +1 lies 0.01 eV higher, so near that a negative U isn't shown. No negative state was found to be stable in the gap.", "Counting from the valence-band top, the study from r²SCAN+rVV10's energies, in the same gap, has (+2/+1) at 0.24 eV; (+1/0) at 0.26 eV.", "At a charge of +2, one Sn atom nearby moves 1.1 Å away from the site, and then has 3 Se at 2.51 Å and 1 Ag at 2.94 Å. At a charge of 0, its nearest Sn (at first 2.55 Å away) moves about 0.65 Å inwards, its nearest Mg (at first 2.56 Å away) moves about 0.25 Å outwards, and its 2 nearest Ag (at first 2.63 to 2.65 Å away) move about 0.6 Å outwards.", "No run was made at a negative charge, since the search stops where PBEsol shows no level of the defect's own for more electrons, so such a state isn't ruled out. That near the valence-band top, and at so high a charge, (+2/0) may not lie in the gap at all, given the error of the correction for the cell's size."]}, "run_times": {"this_property": ["Our DFT code, r²SCAN single point, 2 runs (8 atoms): 9 s (4×4×4 k-mesh) and 19 s (200 k-points) on 4 vCPUs (AMD EPYC).", "Our DFT code, r²SCAN single point with band energies, 2 runs (8 atoms, 5×5×5 k-mesh): 14 s (bands at 3 k-points) and 29 s (bands at 97 k-points) on 4 vCPUs (AMD EPYC).", "Our DFT code, HSE06 single point (8 atoms, 75 k-points): 37 s on 16 vCPUs (Intel Xeon).", "Our DFT code, r²SCAN single point with band energies (8 atoms, 5×5×5 k-mesh, bands at 4 k-points): 18 s on 4 vCPUs (Intel Xeon).", "Our DFT code, r²SCAN DFPT Γ-point phonons, permittivity and Born charges with their ground state (8 atoms, 200 k-points, further k-points of its own for the field's response): 1.7 min on 16 vCPUs (Intel Xeon).", "pydefect, finite-size charge corrections, 8 runs: 2 to 3 s each on 4 vCPUs, summing to 17 s.", "Its runs, timed or not, include those on the perfect crystal, and the semilocal search for the defect's structures."]}}